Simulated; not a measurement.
{"formula": "Cu2In2O5", "space_group": "Pna2_1", "property": "piezoelectric response", "method": {"name": "r²SCAN, from the Berry phases and stresses of strained cells, the Born charges and the vibrations at Γ, at 0 K, with those charges from Berry phases, and with the electronic permittivity in HSE06, in its magnetic order", "program": "dft", "known_error": "In our tests of r²SCAN on three crystals like wurtzite, d₃₃ was 2 to 20% from the measured one, and a soft crystal's coefficients, or those whose electrons' and atoms' parts largely cancel, can be much further off; none of those tests was on a magnet."}, "notes": ["Perturbation theory here doesn't take r²SCAN with spin, so the electronic permittivity, on which k² and g rest in part, is HSE06's. In our tests HSE06's electronic permittivity was 5% below the measured one in MnO, and 7 to 25% below PBEsol+U's in four oxides.", "The coefficients are the independent ones of one domain, in Voigt's notation, with x along a and y in the plane of a and b. e is for a held strain, and d for a free crystal. Both change sign in the inverted crystal.", "The remaining notes are on the crystal's structure and ground state.", "r²SCAN can choose the wrong magnetic order, or give one to a crystal that really has none."], "caution": "The crystal's structure or ground state is in some doubt; see the notes after the results.", "values": {"largest_longitudinal_e_C_per_m2": 0.05, "largest_longitudinal_d_pC_per_N": 0.2, "largest_shear_d_pC_per_N": 0.4, "size_of_hydrostatic_d_pC_per_N": 0.4, "largest_longitudinal_g_mV_m_per_N": 1.7, "largest_thickness_coupling_k2_percent": 0.0, "largest_shear_thickness_coupling_k2_percent": 0.0, "largest_clamped_film_e31f_C_per_m2": 0.09, "largest_harvesting_figure_GPa": 0.08, "e_C_per_m2": {"e15": 0.0, "e24": 0.01, "e31": -0.11, "e32": -0.04, "e33": -0.04}, "d_pC_per_N": {"d15": 0.0, "d24": 0.2, "d31": -0.4, "d32": 0.0, "d33": 0.0}, "elastic_constants_GPa": {"C11": 250, "C12": 85.9, "C13": 116, "C22": 208, "C23": 98.4, "C33": 268, "C44": 54.8, "C55": 77.5, "C66": 32.2}}, "structure": {"cell": {"a": 10.577, "b": 3.296, "c": 12.3}, "sites": [["Cu", "4a", 0.0095, 0.1627, 0], ["Cu", "4a", 0.24, 0.3471, 0.1062], ["In", "4a", 0.0384, 0.291, 0.7181], ["In", "4a", 0.2116, 0.2888, 0.3885], ["O", "4a", 0.071, 0.2112, 0.1503], ["O", "4a", 0.0775, 0.7758, 0.3594], ["O", "4a", 0.1244, 0.1897, 0.5528], ["O", "4a", 0.1724, 0.7915, 0.7467], ["O", "4a", 0.1787, 0.2955, 0.9557]], "relaxed_in": "r²SCAN", "starting_structure": "a measured one from the Crystallography Open Database"}, "ground_state": {"method": "r²SCAN", "program": "dft", "energy_above_hull_meV_per_atom": 25, "magnetic_order": "antiferromagnetic"}, "notes_on_the_results": {"notes": ["The longitudinal e is largest in size along (x, y, z) = (0.65, 0.00, 0.76), at −0.05 C/m². Of that, 0.00 comes from the electrons with the atoms held, and −0.05 from the atoms' shifts, to which the vibration at 69 cm⁻¹ (64% In, 19% Cu and 16% O, by kinetic energy) gives −0.08.", "A plate's most nearly longitudinal thickness vibration has a coupling k² of under 0.1%, however the plate is cut. A shear thickness vibration's k² is under 0.1% in any cut.", "In a film that its substrate holds in the plane, the transverse coefficient e₃₁,f, which is the charge on its faces for a stretch in the plane, is up to 0.09 C/m² in size, with the film's normal along c. With that normal, e₃₁,f is −0.09 C/m² for a stretch along (x, y, z) = (1.00, 0.00, 0.00), against −0.02 for one across that. Of the −0.09, 0.00 comes from the electrons with the atoms held, and −0.09 from the atoms' shifts, to which the vibration at 69 cm⁻¹ (64% In, 19% Cu and 16% O, by kinetic energy) gives −0.16. The harvesting figure e₃₁,f²/ε is up to 0.08 GPa, with the normal along c, where the film's relative permittivity is 11.1.", "In size, the largest longitudinal d is 0.2 pC/N, along (x, y, z) = (0.83, 0.00, 0.56). The largest voltage coefficient g of a plate with electrodes on its faces, which is d over the free crystal's permittivity, both along its normal, is 1.7 mV m/N, along (x, y, z) = (0.84, 0.00, 0.54). The largest shear coefficient of any cut is 0.4 pC/N in size, with the field along c, and the shear in the plane normal to the field. The hydrostatic coefficient, which is the polarisation that an equal pressure on all sides gives, is 0.4 pC/N in size. For a field along the polar axis, in whichever sense gives the larger result, the least of the three principal strain coefficients is 0.0 pC/N. That is no further from zero than its error of 0.8 pC/N, so its sign isn't settled.", "For comparison, the crystal was relaxed again and calculated wholly in PBEsol, with a U of 7 eV on Cu. Its volume there is the same. Its gap on the k-mesh is then 1.07 eV. That gives a largest longitudinal e of 0.05 C/m² and d of 0.1 pC/N. That relaxation, and any run in PBEsol with phonons or Berry phases, count in this record's times, but not in its values.", "The remaining notes are on the crystal's structure and ground state.", "Without a U, the gap in r²SCAN of a compound with moments on an open d shell can be several times too narrow."]}, "run_times": {"this_property": ["r²SCAN finite-difference Γ-point phonons with their ground state (36 atoms, 56 k-points, spin-polarised): 63 min on 16 vCPUs (AMD EPYC).", "r²SCAN single point with Berry-phase polarisation, 62 runs (36 atoms, spin-polarised): from 72 s (132 k-points) to 2.6 min (120 k-points) on 16 vCPUs (AMD EPYC), summing to 2.2 h.", "HSE06 single point (36 atoms, 24 k-points, spin-polarised): 3.1 min on 16 vCPUs (AMD EPYC).", "HSE06 DFPT permittivity and Born charges with their ground state (36 atoms, 24 k-points, further k-points of its own for the field's response, spin-polarised): 39 min on 32 vCPUs (AMD EPYC).", "PBEsol+U single point, 2 runs (36 atoms, 24 k-points, spin-polarised): 78 to 81 s each on 4 vCPUs (AMD EPYC).", "PBEsol+U single point (36 atoms, 108 k-points, spin-polarised): 72 s on 16 vCPUs (AMD EPYC).", "PBEsol+U search for the lowest filling of the orbitals (36 atoms, 6 k-points, spin-polarised, light settings): 47 s on 4 vCPUs (AMD EPYC).", "PBEsol+U relaxation (36 atoms, 24 k-points, spin-polarised, 6 steps): 53 s on 16 vCPUs (AMD EPYC).", "PBEsol+U single point with band energies, 2 runs (36 atoms, 108 k-points, spin-polarised): 74 s (bands at 10 k-points) and 1.7 min (bands at 56 k-points) on 16 vCPUs (AMD EPYC).", "PBEsol+U DFPT Γ-point phonons, permittivity and Born charges with their ground state (36 atoms, 56 k-points, further k-points of its own for the field's response, spin-polarised): 26 min on 16 vCPUs (AMD EPYC).", "PBEsol+U single point with Berry-phase polarisation, 7 runs (36 atoms, 120 k-points, spin-polarised): 64 s to 2.1 min each on 16 vCPUs (AMD EPYC), summing to 11 min.", "Together these used 84 vCPU-hours."]}}